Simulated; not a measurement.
{"formula": "ZrRuRhGa", "space_group": "F-43m", "property": "Mössbauer parameters", "of": {"nucleus": "99Ru"}, "method": {"name": "r²SCAN", "program": "dft", "known_error": "In our tests its isomer shifts missed 11 measured ones by 0.06 mm/s on average, of a range of 1.9."}, "notes": ["The parameters are for atoms at rest. Velocities are for the γ ray of 89.4 keV.", "The isomer shift is against Ru metal, from the density at the nucleus by a straight line that is fitted to the measured shifts of 11 sites. Four of those are complex ions, which we calculated in salts of our own choice."], "values": {"sites": {"Ru": {"isomer_shift_mm_per_s": -0.51, "quadrupole_coupling_mm_per_s": 0}}}, "structure": {"cell": {"a": 6.264}, "sites": [["Zr", "4a", 0, 0, 0], ["Ru", "4c", 0.25, 0.25, 0.25], ["Rh", "4d", 0.75, 0.75, 0.75], ["Ga", "4b", 0.5, 0.5, 0.5]], "relaxed_in": "r²SCAN", "starting_structure": "a calculated one from the Open Quantum Materials Database"}, "ground_state": {"method": "r²SCAN", "program": "dft", "energy_above_hull_meV_per_atom": 0, "magnetic_order": "none"}, "notes_on_the_results": {"notes": ["By Löwdin's projections, Ru's d orbitals hold 7.52 electrons. These counts move charge from anions to cations, so they compare only between sites with like neighbours, and to about 0.03 electron."]}, "run_times": {"this_property": ["r²SCAN single point with electric field gradients, 2 runs (4 atoms): 20 s (19×19×19 k-mesh) and 39 s (25×25×25 k-mesh) on 4 vCPUs (AMD EPYC).", "r²SCAN single point (4 atoms, 15×15×15 k-mesh): 16 s on 4 vCPUs (AMD EPYC).", "Together these used 5.0 vCPU-minutes."]}}